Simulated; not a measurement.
{"material": "amorphous Hf₆₉Si₂₃Y₈ oxide", "family": "amorphous high-κ oxides", "design": {"base": "Hf", "second": "Y", "second_percent": 8, "third": "Si", "third_percent": 23, "fourth": null, "fourth_percent": 0, "nitrogen": 0}, "nominal_atomic_percent": {"Hf": 23.31, "O": 66.22, "Si": 7.77, "Y": 2.7}, "method": "One cell of this glass, which learned potentials quenched from the melt and DFT then relaxed. One cell's values scatter about the glass's. Springs kept the hot anions from pairing. So fast a quench leaves more disorder than a real glass has, and the composition may really crystallise or unmix. VASP then calculated the cells in r²SCAN+rVV10 at one k-point, without spin. A cell counts as relaxed if no force is over 0.15 eV/Å. A learned potential proposes how the ions follow a strain or a field, and directions in which it slides are pinned. That can leave one cell's modulus a fifth too high. The moduli are Voigt's averages, an upper bound. Neighbours are counted within 1.32 times the cation's usual distance to its three nearest anions, and their means are over the cations. The mean bond length averages each kind of bond's median. The formation energy is from the elements' crystals and molecules, whose runs had their own cutoff and k-meshes, with no correction. The electrons' responses are plain r²SCAN's. The spectrum is of independent electrons on a finer mesh, with the empty bands raised by HSE06's shift. Tauc's line is fitted where α is 30,000 to 200,000 per cm, and no gap is given where it ends well below the cells' lowest transitions. The index is at 633 nm, from ε∞ in a finite field, with that spectrum's dispersion.", "check_against_measurements": {"summary": "Against measurements on dense films and bulk glasses of oxides and oxynitrides, this method's mean error, and its root-mean-square error in a change, were: density 1% low and 5% (45 cases); Young's modulus 18% low and 21% (29 cases); index 1% high and 3% (34 cases); dielectric constant κ 3% low and 37% (76 cases); Tauc gap 13% low and 23% (31 cases, and 1 with no value). Over amorphous materials of all sorts, they were 1% high and 2% for 50 bond lengths, and 1% high and 13% for 53 coordination numbers. No formation energy or thermal conductivity was compared.", "properties": {"density": {"bar": "met", "least_change_taken_as_resolved": "12%"}, "Young's modulus": {"bar": "missed, with an error in a change of 21% (23% among films), against a bar of 11% and 64% for predicting no change", "least_change_taken_as_resolved": "26%"}, "refractive index": {"bar": "missed, with an error in a change of 4.1% among films, against a bar of 3.5% and 19% for predicting no change", "least_change_taken_as_resolved": "7%"}, "dielectric constant κ": {"bar": "missed, with an error in a change of 37% (45% among films), against a bar of 15% and 90% for predicting no change", "least_change_taken_as_resolved": "57%"}, "Tauc gap": {"bar": "missed, with an error in a change of 23%, against a bar of 9% and 39% for predicting no change", "least_change_taken_as_resolved": "26%"}, "mean bond length": {"bar": "missed, with an error in a change of 2.7% among films, against a bar of 2% and 22% for predicting no change", "least_change_taken_as_resolved": "4%"}, "mean coordination number": {"bar": "missed, with an error in a change of 13% (15% among films), against a bar of 10% and 69% for predicting no change", "least_change_taken_as_resolved": "17%"}}}, "atoms_in_the_cell": {"Hf": 23, "O": 66, "Si": 7, "Y": 4}, "density_g_per_cm3": 7.655, "youngs_modulus_gpa": 120.537, "mean_coordination": 5.853, "mean_bond_length_angstrom": 2.057, "formation_energy_ev_per_atom": -3.602, "bulk_modulus_gpa": 133.436, "shear_modulus_gpa": 44.662, "failures": [], "structure_from_the_learned_potential": {"cubic_cell_side_angstrom": 10.759, "positions_angstrom": {"Hf": [[7.257, 6.376, 2.312], [7.54, 8.234, 9.895], [0.006, 2.724, 5.105], [1.803, 9.187, 1.053], [0.521, 1.432, 2.01], [7.835, 10.058, 1.849], [7.158, 4.763, 9.135], [0.925, 6.902, 5.59], [1.116, 4.621, 2.631], [7.635, 7.921, 5.714], [9.793, 8.831, 7.551], [6.728, 4.922, 5.773], [4.056, 7.399, 6.119], [2.88, 3.825, 6.103], [4.638, 0.536, 7.331], [9.986, 6.33, 10.654], [8.028, 1.906, 6.852], [5.388, 2.191, 4.757], [9.895, 10.272, 4.523], [4.108, 8.975, 9.147], [9.636, 0.888, 10.147], [6.24, 1.497, 10.083], [1.115, 0.741, 7.725]], "O": [[4.547, 9.247, 7.066], [2.699, 0.162, 2.223], [10.208, 3.346, 3.236], [3.655, 9.921, 0.2], [4.698, 1.503, 0.696], [5.558, 10.633, 9.08], [7.19, 8.251, 1.269], [5.253, 5.04, 8.645], [7.369, 1.125, 0.971], [9.252, 6.555, 1.914], [0.428, 6.557, 3.563], [0.264, 4.911, 0.85], [7.831, 6.234, 10.417], [9.042, 8.703, 3.211], [0.849, 7.812, 7.567], [5.225, 6.289, 1.83], [0.47, 1.964, 9.228], [9.269, 1.36, 5.292], [2.819, 3.936, 8.119], [1.104, 6.011, 9.513], [4.369, 7.054, 4.155], [9.644, 7.853, 9.386], [3.601, 3.962, 10.451], [5.303, 10.096, 2.234], [8.513, 9.935, 10.682], [4.846, 2.333, 8.661], [9.365, 0.453, 2.708], [9.831, 2.253, 0.833], [0.251, 7.84, 1.094], [8.316, 5.769, 6.917], [9.463, 4.763, 8.987], [4.497, 0.013, 4.672], [0.784, 1.073, 4.032], [7.091, 3.613, 7.415], [7.492, 6.255, 4.317], [0.244, 5.32, 6.678], [7.236, 3.182, 4.776], [3.788, 1.934, 6.074], [4.871, 4.143, 5.551], [0.517, 0.017, 0.567], [6.823, 0.708, 3.646], [3.299, 7.238, 8.184], [10.24, 10.533, 8.474], [7.785, 8.343, 7.798], [1.735, 2.949, 1.583], [2.705, 5.866, 6.019], [0.66, 9.153, 3.188], [1.622, 3.91, 4.513], [8.077, 1.493, 8.876], [3.035, 7.994, 2.08], [7.078, 4.409, 2.114], [5.617, 7.938, 9.686], [3.0, 5.365, 2.454], [0.573, 10.274, 6.084], [2.847, 0.057, 8.265], [2.362, 8.318, 5.377], [6.548, 3.492, 10.442], [4.613, 2.649, 3.103], [8.566, 9.81, 5.98], [5.985, 6.791, 6.356], [1.333, 2.34, 6.56], [6.341, 1.032, 6.379], [9.523, 3.382, 6.677], [6.487, 8.923, 4.344], [2.051, 8.459, 9.879], [9.806, 7.741, 5.713]], "Si": [[3.884, 6.756, 2.661], [9.625, 4.879, 7.352], [1.778, 7.269, 8.787], [4.216, 3.833, 8.957], [10.347, 7.744, 2.648], [4.131, 0.169, 1.379], [5.759, 10.242, 3.832]], "Y": [[8.159, 2.558, 2.603], [2.321, 10.207, 4.401], [4.835, 4.0, 1.517], [1.386, 3.781, 10.1]]}}, "structure_relaxed_by_dft": {"cubic_cell_side_angstrom": 10.742, "positions_angstrom": {"Hf": [[7.235, 6.386, 2.318], [7.522, 8.239, 9.877], [10.737, 2.73, 5.093], [1.79, 9.177, 1.052], [0.514, 1.434, 2.01], [7.814, 10.06, 1.853], [7.144, 4.774, 9.121], [0.944, 6.886, 5.573], [1.116, 4.615, 2.623], [7.642, 7.887, 5.707], [9.791, 8.81, 7.539], [6.708, 4.905, 5.765], [4.06, 7.39, 6.121], [2.863, 3.81, 6.093], [4.634, 0.53, 7.322], [9.965, 6.325, 10.638], [8.014, 1.901, 6.838], [5.381, 2.177, 4.747], [9.882, 10.259, 4.515], [4.096, 8.96, 9.145], [9.629, 0.893, 10.125], [6.233, 1.505, 10.061], [1.113, 0.741, 7.715]], "O": [[4.551, 9.228, 7.063], [2.681, 0.174, 2.228], [10.199, 3.334, 3.214], [3.635, 9.91, 0.205], [4.684, 1.509, 0.681], [5.55, 10.608, 9.079], [7.181, 8.253, 1.271], [5.245, 5.039, 8.596], [7.349, 1.138, 0.971], [9.229, 6.551, 1.913], [0.428, 6.542, 3.553], [0.259, 4.912, 0.854], [7.814, 6.24, 10.402], [9.023, 8.686, 3.219], [0.855, 7.786, 7.547], [5.217, 6.294, 1.807], [0.47, 1.966, 9.206], [9.246, 1.354, 5.277], [2.802, 3.922, 8.103], [1.099, 5.997, 9.504], [4.376, 7.028, 4.152], [9.64, 7.86, 9.381], [3.603, 3.972, 10.432], [5.284, 10.088, 2.226], [8.485, 9.941, 10.661], [4.84, 2.332, 8.638], [9.361, 0.454, 2.69], [9.818, 2.267, 0.82], [0.247, 7.83, 1.094], [8.311, 5.763, 6.893], [9.444, 4.759, 8.976], [4.501, 10.737, 4.671], [0.772, 1.077, 4.035], [7.086, 3.613, 7.405], [7.493, 6.227, 4.315], [0.253, 5.293, 6.653], [7.232, 3.163, 4.771], [3.762, 1.903, 6.052], [4.856, 4.106, 5.545], [0.508, 0.02, 0.559], [6.832, 0.675, 3.638], [3.3, 7.223, 8.177], [10.219, 10.52, 8.455], [7.779, 8.307, 7.789], [1.737, 2.949, 1.578], [2.714, 5.853, 6.019], [0.652, 9.146, 3.186], [1.607, 3.918, 4.506], [8.056, 1.492, 8.862], [3.022, 7.986, 2.087], [7.062, 4.415, 2.119], [5.601, 7.914, 9.686], [3.004, 5.352, 2.455], [0.571, 10.25, 6.08], [2.841, 0.05, 8.254], [2.371, 8.308, 5.366], [6.524, 3.502, 10.424], [4.604, 2.616, 3.085], [8.556, 9.781, 5.982], [5.982, 6.769, 6.344], [1.323, 2.334, 6.54], [6.324, 1.039, 6.365], [9.507, 3.365, 6.676], [6.483, 8.875, 4.315], [2.04, 8.449, 9.866], [9.804, 7.719, 5.703]], "Si": [[3.881, 6.747, 2.654], [9.615, 4.868, 7.341], [1.778, 7.251, 8.777], [4.208, 3.837, 8.934], [10.327, 7.732, 2.646], [4.112, 0.184, 1.379], [5.753, 10.2, 3.823]], "Y": [[8.143, 2.566, 2.595], [2.318, 10.212, 4.421], [4.835, 3.989, 1.508], [1.384, 3.771, 10.094]]}}, "run_times": ["melt and quench on the learned potential PET-MAD-S 1.6 (with VASP's single points, to correct its pressure), 6 runs (98 to 100 atoms): 7,591 to 13,058 s each on 4 vCPUs (AMD EPYC).", "r²SCAN+rVV10 relaxation in VASP, 6 runs (98 to 100 atoms): 317 to 893 s each on 16 vCPUs (AMD EPYC).", "r²SCAN response to a field in VASP, 4 runs (98 to 100 atoms): 1,203 to 2,006 s each on 16 vCPUs (AMD EPYC).", "r²SCAN+rVV10 force constants in VASP, 4 runs (98 to 100 atoms): 655 to 904 s each on 16 vCPUs (AMD EPYC, Intel Xeon).", "r²SCAN+rVV10 elastic constants in VASP, 6 runs (98 to 100 atoms): 799 to 1,896 s each on 16 vCPUs (AMD EPYC, Intel Xeon).", "HSE06 levels in VASP, 4 runs (98 to 100 atoms): 154 to 293 s each on 16 vCPUs (AMD EPYC, Intel Xeon).", "r²SCAN optical spectrum in VASP, 4 runs (98 to 100 atoms): 475 to 933 s each on 16 vCPUs (AMD EPYC, Intel Xeon)."]}